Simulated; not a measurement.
{"formula": "Ce7Ni3", "space_group": "P6_3mc", "property": "relaxed structure and ground state", "method": {"name": "PBE", "program": "dft", "in_general": "The crystal is relaxed with density functional theory in a plane-wave PAW code, using PBE, a GGA functional, with spin. DFT starts from a learned potential's guess (PET-MAD or PET-OMat) where that lies near the starting structure, and from the starting structure too where the guess goes far. A few collinear magnetic orders are tried wherever a moment survives, and the relaxation keeps the starting symmetry unless such an order lowers it. All this is at 0 K, for perfectly ordered crystals, without zero-point energy, spin–orbit coupling, a Hubbard U or long-range dispersion forces."}, "notes": ["Ce's 4f electrons are in the valence. Functionals often place such levels poorly, and we haven't tested PBE on them."], "values": {"volume_Å3_per_atom": 23.7, "density_g_per_cm3": 8.1, "formation_energy_eV_per_atom": -0.167, "band_gap_eV": 0.0, "magnetic_order": "none"}, "structure": {"cell": {"a": 9.561, "c": 5.988}, "sites": [["Ce", "2b", "1/3", "2/3", 0], ["Ce", "6c", 0.1295, 0.8705, 0.175], ["Ce", "6c", 0.459, 0.541, 0.4567], ["Ni", "6c", 0.1869, 0.8131, 0.7245]], "relaxed_in": "PBE", "starting_structure": "a measured one from the Crystallography Open Database", "before_relaxation": {"space_group": "P6_3mc", "cell": {"a": 9.92, "c": 6.33}, "sites": [["Ce", "2b", "1/3", "2/3", 0], ["Ce", "6c", 0.125, 0.875, 0.2112], ["Ce", "6c", 0.4609, 0.5391, 0.5123], ["Ni", "6c", 0.1882, 0.8118, 0.7608]]}}, "measured": ["Measured at an unlisted temperature: a = 9.920 Å and c = 6.330 Å (Roof et al., Acta Crystallographica 14, 1084, 1961; COD 2310310). The relaxed volume is 12.1% smaller. In the measured cell, the relaxed fractional coordinates put every atom within 0.25 Å of its measured place."], "notes_on_the_results": {"notes": ["Relaxed Ce₇Ni₃: space group P6_3mc, 20 atoms in the primitive cell, 23.70 Å³ per atom, 8.10 g/cm³", "Neighbours: Ce1 has 3 Ni at 2.93 Å and 12 Ce at 3.44 to 3.86 Å. Ce2 has 4 Ni (2 at 2.76, 1 at 2.86 and 1 at 3.42 Å) and 11 Ce at 3.40 to 3.72 Å. Ce3 has 4 Ni (2 at 2.78 and 2 at 3.36 Å, the nearest two 98° apart) and 11 Ce at 3.29 to 3.86 Å. Ni has 9 Ce (6 at 2.76 to 2.93 and 3 at 3.36 to 3.42 Å).", "DFT ends in this structure both from the starting structure and from a learned potential's guess.", "Formation energy: −0.167 eV per atom, from fcc Ce (space group Fm-3m) and ferromagnetic fcc Ni (space group Fm-3m).", "Magnetism: no moments. No lower state came from starting with parallel or opposed spins.", "Band gap (PBE): none, so it is a metal. The density of states at the Fermi level, averaged over about 0.1 eV, is 2.81 per eV per atom."]}, "run_times": {"this_calculation": ["PBE single point, 9 runs (20 atoms): from 38 s (96 k-points, light settings) to 13 min (96 k-points, spin-polarised, light settings) on 4 vCPUs, summing to 59 min.", "PBE single point, 3 runs (20 atoms, 96 k-points, spin-polarised, light settings): 9.2 to 12 min each on 16 vCPUs, summing to 32 min.", "PBE single point (20 atoms, 96 k-points, spin-polarised, light settings): 15 min on 32 vCPUs (Intel Xeon).", "PBE relaxation, 3 runs (20 atoms): from 1.9 min (112 k-points, 7 steps) to 4.8 min (45 k-points, spin-polarised, 5 steps) on 16 vCPUs (AMD EPYC), summing to 11 min.", "PBE single point, with its SCF unconverged (20 atoms, 96 k-points, spin-polarised, light settings): 13 min on 4 vCPUs (AMD EPYC).", "PBE single point, with its SCF unconverged (20 atoms, 96 k-points, spin-polarised, light settings): 7.6 min on 16 vCPUs (AMD EPYC).", "PBE single point with band energies (20 atoms, 112 k-points, bands at 72 k-points): 1.8 min on 16 vCPUs (Intel Xeon).", "Together these used 27 vCPU-hours."]}}